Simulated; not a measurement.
{"material": "amorphous SiO₂/largely crystalline HfO₂ with an oxide layer of 75% P and 25% Pr", "family": "dipole layers between amorphous silica and largely crystalline hafnia", "design": {"dopant": "P", "codopant": "Pr", "share": 25}, "added_cations_1e14_per_cm2": {"P": 5.44, "Pr": 1.81}, "method": "Learned potentials made this structure. NEP89 quenched the two films, and PET-MAD relaxed them, and then, with every mass set to 25 u, melted the middle of the stack at 5000 K, held it at 3200 K for 4.5 ps, cooled it to 1400 K in 9 ps and then to 100 K, and relaxed it. r²SCAN in our DFT code at 500 eV (PAW, Γ point, dipole correction) then relaxed it for up to 12 steps, towards 0.12 eV/Å. Atoms tagged 0 stayed where the potentials put them, and those tagged 2 moved as one body. The undoped stacks' and crystalline oxides' values were calculated beforehand in our DFT code, with the same PAW files. A threshold shift is the vacuum step of a blank, which is the same stack with a layer of HfO₂, less this stack's. The learned potential is poor for open 4f shells, so it melted La in place of Pr, and only the DFT relaxation tells the two apart. There Pr is trivalent, with its 4f electrons held in the core, so their levels are left out of the gap. In trials with P alone, no chain of bonds joined the silica to the hafnia in 3 of 16 cells. The shift of such a cell is that of two separate faces with the oxide between them, and not of a bonded gate stack.", "check_against_measurements": "This method missed its check: for six elements, differences between mean shifts were 0.32 V off, where 0.25 was allowed and predicting no change gives 0.44. That supports a large change's direction, and not its size. The other quantities are unchecked. No measured shift was compared for P. No measured shift was compared for Pr.", "limits": "There is no silicon channel, gate metal or fixed charge, and the layer was put at the interface by hand. The potentials have no explicit long-range electrostatics. PET-MAD's energies favour large dipoles more than r²SCAN's do, so it probably exaggerates differences between layers. The slab's free faces can set its gap. The melt's height is fixed by an assumed volume for each oxide, which the added thickness mostly repeats.", "note": "This is one small glass. Its step scatters from glass to glass by 0.6 to 1.2 V, depending on the layer, so only the mean of many is a prediction. A state's shares are as our DFT code divides it among the atoms, and another division would give other shares.", "caution": "Some of these results are doubtful; see the notes after them.", "zero_of_the_shifts": "The blank only adds HfO₂ to HfO₂, which should shift nothing, yet its vacuum step lies 0.26 ± 0.05 V from that of the stack with no layer, for an unknown cause. So the zero of these shifts is unsure by about that much, and those from the blank were mostly more negative than the measured ones.", "threshold_shift_of_all_cells_V": {"mean": -0.481, "standard_error": 0.098, "cells": 127, "mean_from_the_stack_with_no_layer": -0.208}, "r2SCAN": {"vacuum_step_hafnia_less_silica_eV": -2.576, "slab_gap_eV": 3.451, "highest_filled_state_shares": {"O": 0.96, "Si": 0.03, "Hf": 0.0, "P": 0.0, "Pr": 0.01}, "lowest_empty_state_shares": {"O": 0.4, "Si": 0.0, "Hf": 0.59, "P": 0.01, "Pr": 0.0}, "threshold_shift_V": 0.936, "largest_force_left_eV_per_angstrom": 0.057, "dopants": {"P": {"effective_coordination_number": 3.9, "oxygen_bond_angstrom": 1.536, "share_of_its_oxygens_on_Si": 0.05, "share_of_its_oxygens_on_Hf": 0.64}, "Pr": {"effective_coordination_number": 4.77, "oxygen_bond_angstrom": 2.347, "share_of_its_oxygens_on_Si": 0.3, "share_of_its_oxygens_on_Hf": 0.2}}, "Si_O_Si_bridges": 45, "oxygens_on_one_Si": 6, "O_O_bonds": 0}, "HSE06_on_that_structure": {"vacuum_step_hafnia_less_silica_eV": -2.769, "slab_gap_eV": 4.538}, "structure_from_the_learned_potentials": {"cell_angstrom": [10.5, 10.5, 30.0], "elements": "O O Si O Si O Si O O O O Si O Si O O Si O O O O O O Si O O O O Si O O O Si Si Si O O Si O O Si O Si O O Si Si O O Si O Si Si O Si Si O O O O O O O O O O O Si O O Si Si O O Hf Hf O O O Hf Hf O O O O Hf Hf O Hf O Hf Hf O O O O O O O Hf Hf O O O O O O O O O Hf Hf O O O Hf Hf O O Hf O Hf O O O O Hf O Hf Hf O Hf Hf O O O O O Hf O Hf O O O O O O O O P O O O P P O P Pr O O O P P Pr O O O O O O", "tags": "00001100111011010101000000110000100001011011001110101111010001100100101011122122111212212221211121221111211112211212122221222111222112221212122111111111111111111111111111", "positions_angstrom": [[2.664, 7.051, 7.391], [5.564, 3.476, 7.862], [6.219, 0.589, 6.892], [2.446, 10.055, 8.802], [3.319, 5.484, 12.59], [6.396, 0.751, 10.449], [6.163, 3.412, 6.362], [1.375, 8.033, 5.358], [8.295, 9.702, 11.416], [6.677, 5.914, 9.892], [10.461, 6.873, 12.128], [8.824, 4.387, 7.18], [4.311, 6.641, 12.063], [6.376, 4.37, 10.464], [7.292, 1.156, 8.004], [0.572, 5.431, 9.992], [5.41, 6.345, 5.868], [4.014, 7.322, 9.62], [6.736, 7.254, 5.559], [0.023, 10.144, 9.877], [0.376, 8.959, 7.61], [8.032, 5.595, 7.86], [9.531, 3.603, 8.42], [0.558, 3.048, 8.442], [3.46, 4.846, 8.441], [6.916, 9.828, 6.158], [4.187, 4.564, 13.58], [7.304, 3.257, 9.751], [0.179, 8.973, 6.011], [4.008, 6.889, 5.174], [3.392, 2.081, 8.462], [5.607, 4.732, 5.544], [1.196, 4.258, 10.921], [7.649, 8.38, 6.35], [3.836, 6.4, 8.318], [9.908, 4.815, 6.039], [5.872, 1.86, 5.895], [9.584, 0.185, 11.065], [5.21, 6.528, 7.467], [1.116, 7.91, 9.918], [0.456, 5.676, 13.164], [7.77, 8.082, 7.96], [4.335, 7.947, 11.093], [9.035, 7.09, 9.915], [9.162, 8.438, 5.712], [3.307, 0.58, 7.84], [7.792, 6.729, 8.951], [0.048, 0.397, 12.328], [0.363, 4.26, 12.31], [0.934, 4.253, 5.934], [2.71, 4.615, 11.352], [4.21, 3.451, 8.726], [7.466, 1.664, 9.574], [6.388, 10.498, 13.017], [1.036, 9.267, 9.032], [6.7, 10.008, 11.466], [0.987, 2.714, 5.312], [4.874, 3.742, 10.205], [1.383, 4.032, 7.463], [1.86, 5.415, 5.3], [4.829, 0.07, 7.588], [1.128, 2.95, 9.963], [8.897, 1.445, 10.298], [2.594, 0.757, 6.385], [7.766, 3.491, 6.38], [6.647, 4.353, 12.054], [0.278, 0.039, 5.505], [2.464, 6.873, 5.771], [5.801, 8.709, 11.102], [0.528, 1.597, 7.694], [0.016, 6.866, 10.495], [1.073, 1.298, 6.164], [7.36, 5.417, 18.323], [2.399, 4.32, 17.534], [0.717, 5.153, 20.632], [2.41, 8.692, 24.405], [0.939, 8.695, 23.012], [4.977, 4.048, 16.162], [8.91, 8.703, 22.804], [2.412, 1.69, 24.404], [9.057, 8.495, 20.729], [9.675, 10.46, 21.208], [7.19, 9.022, 20.348], [1.264, 10.443, 24.826], [9.243, 3.101, 16.822], [2.411, 5.188, 24.402], [10.328, 3.441, 23.289], [4.904, 6.888, 20.949], [7.664, 5.194, 24.389], [3.709, 6.941, 24.775], [5.074, 6.943, 23.299], [5.826, 1.999, 19.896], [3.708, 10.441, 24.78], [10.028, 1.784, 18.828], [5.548, 9.485, 18.304], [7.206, 5.184, 15.641], [8.911, 1.693, 22.807], [7.39, 3.182, 20.558], [0.942, 5.191, 23.006], [5.072, 10.442, 23.302], [4.026, 5.111, 20.595], [5.78, 1.959, 17.804], [2.992, 8.857, 19.693], [4.85, 4.385, 18.888], [3.656, 8.696, 22.819], [2.276, 3.788, 20.896], [0.045, 6.916, 21.236], [4.789, 3.289, 21.236], [4.975, 0.308, 20.989], [6.186, 8.694, 23.006], [5.075, 3.442, 23.299], [3.923, 2.945, 17.419], [10.09, 3.469, 21.153], [6.188, 1.691, 23.012], [8.021, 6.755, 20.772], [10.329, 6.943, 23.288], [5.248, 8.916, 20.165], [8.961, 6.946, 24.757], [6.518, 10.44, 24.824], [7.663, 8.694, 24.391], [8.914, 5.194, 22.804], [6.064, 4.344, 13.894], [1.264, 3.443, 24.826], [8.959, 10.445, 24.767], [3.66, 1.689, 22.818], [3.741, 1.944, 19.226], [2.865, 1.892, 20.952], [0.501, 1.38, 16.57], [7.666, 1.691, 24.395], [10.326, 10.445, 23.292], [3.708, 3.438, 24.775], [6.68, 0.266, 17.358], [8.973, 1.713, 20.592], [6.188, 5.194, 23.005], [6.519, 3.446, 24.82], [1.266, 6.94, 24.82], [9.955, 5.141, 19.141], [8.959, 3.444, 24.76], [5.687, 5.539, 17.256], [3.66, 5.188, 22.819], [8.172, 5.029, 20.057], [0.942, 1.694, 23.01], [6.52, 6.944, 24.819], [7.458, 0.924, 19.442], [6.139, 2.294, 14.054], [2.04, 6.074, 13.404], [1.259, 6.543, 17.289], [8.407, 7.419, 15.539], [10.206, 5.485, 14.527], [5.608, 0.849, 14.073], [2.933, 1.44, 16.51], [8.678, 0.628, 17.015], [3.245, 8.99, 11.646], [1.711, 9.612, 19.469], [2.443, 5.848, 17.861], [1.698, 0.366, 20.396], [9.654, 1.765, 17.339], [2.056, 10.159, 13.037], [4.129, 0.745, 13.802], [2.368, 5.877, 19.481], [6.615, 6.528, 13.77], [1.774, 0.447, 16.598], [7.106, 6.764, 15.178], [9.621, 5.523, 16.629], [6.016, 0.252, 15.46], [0.382, 8.891, 19.479], [1.723, 9.996, 15.464], [5.984, 7.24, 16.148], [3.806, 6.448, 17.545], [1.83, 10.242, 17.974]]}, "structure_after_r2SCAN": {"cell_angstrom": [10.5, 10.5, 30.0], "elements": "O O Si O Si O Si O O O O Si O Si O O Si O O O O O O Si O O O O Si O O O Si Si Si O O Si O O Si O Si O O Si Si O O Si O Si Si O Si Si O O O O O O O O O O O Si O O Si Si O O Hf Hf O O O Hf Hf O O O O Hf Hf O Hf O Hf Hf O O O O O O O Hf Hf O O O O O O O O O Hf Hf O O O Hf Hf O O Hf O Hf O O O O Hf O Hf Hf O Hf Hf O O O O O Hf O Hf O O O O O O O O P O O O P P O P Pr O O O P P Pr O O O O O O", "tags": "00001100111011010101000000110000100001011011001110101111010001100100101011122122111212212221211121221111211112211212122221222111222112221212122111111111111111111111111111", "positions_angstrom": [[2.664, 7.051, 7.391], [5.564, 3.476, 7.862], [6.219, 0.589, 6.892], [2.446, 10.055, 8.802], [3.239, 5.586, 12.567], [6.37, 0.816, 10.446], [6.163, 3.412, 6.362], [1.375, 8.033, 5.358], [8.241, 9.762, 11.444], [6.63, 5.93, 9.85], [10.446, 6.848, 12.114], [8.824, 4.387, 7.18], [4.167, 6.824, 12.135], [6.371, 4.385, 10.399], [7.292, 1.156, 8.004], [0.451, 5.423, 9.958], [5.41, 6.345, 5.868], [4.0, 7.317, 9.628], [6.736, 7.254, 5.559], [0.016, 10.108, 9.92], [0.376, 8.959, 7.61], [8.032, 5.595, 7.86], [9.531, 3.603, 8.42], [0.558, 3.048, 8.442], [3.46, 4.846, 8.441], [6.916, 9.828, 6.158], [4.171, 4.597, 13.435], [7.307, 3.277, 9.704], [0.179, 8.973, 6.011], [4.008, 6.889, 5.174], [3.392, 2.081, 8.462], [5.607, 4.732, 5.544], [1.162, 4.308, 10.883], [7.649, 8.38, 6.35], [3.836, 6.4, 8.318], [9.908, 4.815, 6.039], [5.872, 1.86, 5.895], [9.551, 0.21, 11.058], [5.21, 6.528, 7.467], [1.094, 7.877, 9.891], [0.394, 5.652, 13.165], [7.77, 8.082, 7.96], [4.257, 8.049, 11.06], [8.973, 7.121, 9.948], [9.162, 8.438, 5.712], [3.307, 0.58, 7.84], [7.773, 6.737, 8.939], [-0.015, 0.498, 12.323], [0.372, 4.239, 12.298], [0.934, 4.253, 5.934], [2.654, 4.795, 11.272], [4.21, 3.451, 8.726], [7.458, 1.682, 9.552], [6.243, 10.53, 12.988], [1.034, 9.263, 9.037], [6.644, 10.056, 11.443], [0.987, 2.714, 5.312], [4.865, 3.739, 10.21], [1.383, 4.032, 7.463], [1.86, 5.415, 5.3], [4.829, 0.07, 7.588], [1.152, 2.979, 9.956], [8.895, 1.454, 10.25], [2.594, 0.757, 6.385], [7.766, 3.491, 6.38], [6.703, 4.373, 11.979], [0.278, 0.039, 5.505], [2.464, 6.873, 5.771], [5.749, 8.761, 11.069], [0.528, 1.597, 7.694], [-0.034, 6.874, 10.48], [1.073, 1.298, 6.164], [6.954, 5.473, 18.235], [2.037, 4.325, 17.426], [0.323, 5.125, 20.517], [1.998, 8.659, 24.308], [0.528, 8.662, 22.914], [4.647, 4.034, 16.106], [8.499, 8.67, 22.707], [2.0, 1.657, 24.307], [8.68, 8.475, 20.622], [9.304, 10.434, 21.115], [6.818, 8.954, 20.205], [0.852, 10.41, 24.728], [8.963, 3.075, 16.692], [1.999, 5.155, 24.305], [9.916, 3.408, 23.192], [4.516, 6.853, 20.862], [7.253, 5.161, 24.292], [3.297, 6.908, 24.678], [4.662, 6.91, 23.202], [5.459, 1.957, 19.826], [3.296, 10.408, 24.683], [9.674, 1.759, 18.717], [5.145, 9.476, 18.216], [6.928, 5.193, 15.59], [8.499, 1.66, 22.71], [7.026, 3.155, 20.435], [0.531, 5.158, 22.909], [4.66, 10.409, 23.204], [3.641, 5.084, 20.482], [5.428, 1.941, 17.75], [2.612, 8.818, 19.607], [4.475, 4.406, 18.788], [3.245, 8.663, 22.722], [1.892, 3.766, 20.79], [-0.324, 6.888, 21.142], [4.402, 3.256, 21.142], [4.599, 0.259, 20.914], [5.774, 8.66, 22.908], [4.663, 3.408, 23.201], [3.579, 2.953, 17.336], [9.719, 3.427, 21.062], [5.777, 1.658, 22.915], [7.677, 6.717, 20.714], [9.918, 6.91, 23.19], [4.856, 8.886, 20.057], [8.55, 6.913, 24.66], [6.106, 10.407, 24.726], [7.252, 8.661, 24.293], [8.502, 5.161, 22.707], [6.027, 4.362, 13.756], [0.852, 3.41, 24.728], [8.548, 10.412, 24.67], [3.248, 1.656, 22.721], [3.389, 1.944, 19.147], [2.478, 1.879, 20.843], [0.132, 1.254, 16.446], [7.254, 1.658, 24.298], [9.914, 10.412, 23.195], [3.297, 3.405, 24.677], [6.323, 0.254, 17.301], [8.616, 1.685, 20.476], [5.777, 5.161, 22.907], [6.107, 3.413, 24.723], [0.855, 6.907, 24.723], [9.553, 5.102, 19.042], [8.547, 3.411, 24.663], [5.307, 5.568, 17.123], [3.248, 5.155, 22.721], [7.757, 5.022, 19.934], [0.53, 1.66, 22.913], [6.108, 6.911, 24.721], [7.09, 0.871, 19.38], [6.095, 2.331, 14.012], [1.968, 6.02, 13.49], [0.873, 6.544, 17.217], [8.14, 7.403, 15.631], [10.045, 5.462, 14.476], [5.472, 0.928, 13.994], [2.564, 1.448, 16.47], [8.303, 0.62, 16.932], [3.177, 9.144, 11.509], [1.342, 9.579, 19.34], [2.071, 5.851, 17.758], [1.332, 0.352, 20.246], [9.32, 1.726, 17.218], [2.021, 10.311, 12.966], [3.997, 0.945, 13.685], [1.991, 5.858, 19.384], [6.565, 6.565, 13.667], [1.455, 0.401, 16.479], [6.872, 6.777, 15.122], [9.31, 5.477, 16.548], [5.736, 0.291, 15.396], [0.006, 8.874, 19.366], [1.508, 9.986, 15.318], [5.656, 7.241, 15.974], [3.427, 6.466, 17.435], [1.483, 10.142, 17.831]]}, "notes_on_the_results": {"known_limit": "Where our DFT code holds a lanthanide's 4f shell in the core, it uses pslibrary's PAW files with an added f projector. That projector was set by agreement with VASP, so a repeat in VASP isn't wholly independent. "}, "run_times": ["melt and quench of 2 cells with the learned potential PET-MAD, 64 runs (170 atoms): 2,153 to 7,219 s each on 4 vCPUs (AMD EPYC, Intel Xeon).", "r²SCAN relaxation in our DFT code, 128 runs (170 atoms): 154 to 1,458 s each on 16 vCPUs (AMD EPYC, Intel Xeon).", "HSE06 single point in our DFT code, 4 runs (170 atoms): 589 to 889 s each on 16 vCPUs (AMD EPYC, Intel Xeon)."]}